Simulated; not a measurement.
{"formula": "Na2Ca3B5O8(SO4)2(OH)2Cl", "space_group": "C2/c", "property": "lattice thermal conductivity", "of": {"temperature_K": 600}, "method": {"name": "the phonons' Boltzmann equation with three-phonon, four-phonon and isotope scattering, and wave-like tunnelling between branches, on forces from r²SCAN", "program": "The DFT code, phono3py 4.13 and FourPhonon 1.3, with our own scripts for the force constants", "known_error": "In our tests near 300 K, some in PBEsol, crystals that were too anharmonic for this method or had imaginary modes came out at 0.3 to 4 times the measured value."}, "notes": ["An element's sites are numbered in the order in which the structure lists them.", "Wavevectors q are in the reciprocal axes of the conventional cell.", "The remaining notes are on the crystal's structure and ground state.", "The gap in r²SCAN is typically 20 to 30% too narrow, by our tests."], "caution": "Some of these results are doubtful; see the notes after them.", "values": {"conductivity_W_per_m_K": null}, "structure": {"cell": {"a": 10.088, "b": 7.825, "c": 18.704, "beta": 92.82}, "sites": [["Na", "8f", 0.157, 0.2775, 0.0764], ["Ca", "4e", 0, 0.3928, 0.25], ["Ca", "8f", 0.0879, 0.2595, 0.5975], ["H", "8f", 0.1523, 0.0551, 0.423], ["B", "4e", 0, 0.8067, 0.25], ["B", "8f", 0.1658, 0.0137, 0.8175], ["B", "8f", 0.2397, 0.2694, 0.7496], ["S", "8f", 0.1376, 0.477, 0.4223], ["Cl", "4a", 0, 0, 0], ["O", "8f", 0.0128, 0.4548, 0.3759], ["O", "8f", 0.0397, 0.1017, 0.8151], ["O", "8f", 0.1105, 0.3114, 0.7297], ["O", "8f", 0.1352, 0.345, 0.9499], ["O", "8f", 0.1383, 0.3542, 0.4809], ["O", "8f", 0.154, 0.1425, 0.2725], ["O", "8f", 0.22, 0.0338, 0.3891], ["O", "8f", 0.2291, 0.3709, 0.2096], ["O", "8f", 0.2471, 0.0446, 0.6223]], "relaxed_in": "r²SCAN", "starting_structure": "a calculated one from the Materials Project"}, "ground_state": {"method": "r²SCAN", "program": "dft", "energy_above_hull_meV_per_atom": 0, "magnetic_order": "none"}, "notes_on_the_results": {"notes": ["The conductivity isn't settled, since the calculation gives its phonons a mean width of 18.3% of their frequencies, counting none as over 100%, which is too wide for the method, whose limit is 8%. That width may be the method's error, since the crystal has stiff bonds, with phonons up to 3631 cm⁻¹, and where such bonds swing, as in a molecular ion, this method can overstate four-phonon scattering. Without four-phonon scattering, whose calculated rates are unsure once they are so high, the mean width would be 4.8%. The fitted force constants give no imaginary phonon.", "The solution itself came to 1.22 W/(m K), as a mean over directions. That and the figures below may be far off, and count as no values. In our tests, crystals that were too anharmonic mostly came out at 0.4 to 0.9 times their measured conductivities, but CuI at 4 times. The force constants were fitted to the forces in 70 randomly displaced supercells, with Born charges found by perturbation theory with r²SCAN.", "By direction, the solution came to 1.43 W/(m K) along a, 1.17 along b and 1.06 along c.", "The heat capacity is 3.04 MJ/(m³ K). In displacements as large as classical thermal motion's, the cubic forces are 19% of the harmonic ones. The strongest bonds set that figure, which says little of a loosely held atom. Over all the modes, most of which carry little heat, the phonons' widths are on average 18.3% of their frequencies, and would be 4.8% without four-phonon scattering. Four-phonon collisions make 41% of the scattering of those that carry the heat.", "Half of the heat is carried by phonons below 58 cm⁻¹, and nine tenths below 670, in a spectrum that reaches 3631 and whose widest gap runs from 1451 to 3609. Half is carried by free paths of over 2.3 nm, in modes that hold 0.40% of the heat capacity. Half is carried by phonons that are faster than 3.0 km/s, and half by those that live longer than 0.70 ps. These medians follow whichever modes still carry the heat, so more scattering can raise them.", "By frequency, in steps of 100 cm⁻¹ from zero, the shares of the heat are 64, 10, 6, 3, 4, 0, 3, 2 and 3%, with 4% above 900. By branch, counted from the lowest at each wavevector, the first 6 carry 18, 22, 8, 3, 5 and 2%, and the other 192 together 42%.", "These are the 8 modes with the largest shares of the heat on this mesh of 90 wavevectors, each with its number of equivalent wavevectors, its frequency, speed and lifetime, and their joint share: branch 2 at q = (0, 0, 1/3), ×2, 21 cm⁻¹, 3.5 km/s, 7.7 ps, 5.4%; branch 2 at q = (0, 1/5, 0), ×2, 39 cm⁻¹, 4.2 km/s, 3.4 ps, 5.3%; branch 1 at q = (0, 0, 1/3), ×2, 20 cm⁻¹, 3.2 km/s, 8.8 ps, 5.2%; branch 3 at q = (0, 0, 1/3), ×2, 36 cm⁻¹, 5.6 km/s, 2.2 ps, 3.8%; branch 1 at q = (1/3, 0, 0), ×2, 38 cm⁻¹, 3.2 km/s, 3.0 ps, 3.8%; branch 2 at q = (1/3, 1/5, 0), ×4, 52 cm⁻¹, 3.1 km/s, 2.2 ps, 3.5%; branch 1 at q = (0, 1/5, 1/3), ×4, 38 cm⁻¹, 3.5 km/s, 1.8 ps, 3.2%; branch 2 at q = (0, 1/5, 1/3), ×4, 43 cm⁻¹, 3.8 km/s, 1.0 ps, 2.1%. The modes nearest Γ also stand for the longer waves that the mesh misses, so their shares, and those of the lowest frequencies, depend on the mesh. The four-phonon rates are sampled at random, so the lifetime and share of a mode that is scattered mostly that way can be far off.", "It would be 23% higher without four-phonon scattering, 1% higher with one isotope of each element, and the same by relaxation times. Tunnelling between modes gives 79% of it, or 0.96 W/(m K), which is left out of the shares of the heat above. Our own correction for the longest sound waves, which phono3py's mesh samples poorly, gives 3% of the conductivity. In grains of 100 nm, whose walls scatter every phonon, it is 1.20 W/(m K), or 98% as much. That includes 0.96 W/(m K) of tunnelling, which was calculated again with the walls' scattering added to the modes' widths. Of the heat in those grains, tunnelling aside, half is carried below 67 cm⁻¹ and nine tenths below 672, and the lowest three branches carry 45%. With tunnelling, the conductivity within such a grain is 1.42 W/(m K) along a, 1.16 along b and 1.04 along c. Tunnelling isn't calculated again for the mean values without four-phonon scattering and with one isotope of each element, but is held at 0.96 W/(m K).", "By the fitted force constants, the lowest optical mode at Γ is 52 cm⁻¹, moving the atoms mostly along b, with 53% of its kinetic energy on O (10% on O6 and 10% on O8), 21% on Ca (13% on Ca1) and 16% on B; and the lowest mode of the waves that double the cell, at q = (0, 0, 1/2), is 29 cm⁻¹, moving the atoms mostly along b, with 48% of its kinetic energy on O and 20% on Ca (12% on Ca2). Under 40 cm⁻¹ the fit can be off by tens of cm⁻¹, and can hide a weak instability. A mode can be low because its atoms are heavy, so these shares needn't show which atom is held most loosely.", "At 600 K its phonons are strongly damped. Heat then also shifts their frequencies, which is left out, and can change the value by a third or more. The widths and the four-phonon share may be too high, and the conductivity too low, since the crystal has stiff bonds, with phonons up to 3631 cm⁻¹, and where such bonds swing, as in a molecular ion, this method can overstate four-phonon scattering. Hydrogen's zero-point motion is large, and its effect on the force constants is left out. In our test, r²SCAN gave LiH 1.5 times its measured conductivity, and NaH 3 times a pressed pellet's.", "A separate calculation of its harmonic spectrum, by frozen waves, found no imaginary mode at its own wavevectors."]}, "run_times": {"this_property": ["Drawing of randomly displaced supercells: 13 s on 4 vCPUs (AMD EPYC).", "r²SCAN single point, 74 runs: from 17 s (198 atoms, 2 k-points) to 1.8 min (330 atoms, 3 k-points) on 16 vCPUs, summing to 57 min.", "r²SCAN DFPT permittivity and Born charges with their ground state (66 atoms, 16 k-points, further k-points of its own for the field's response): 95 s on 16 vCPUs (Intel Xeon).", "phono3py and FourPhonon, phonon Boltzmann transport with three-phonon scattering and randomly sampled four-phonon processes, after a fit of force constants to given forces (66 atoms, 90 three-phonon q-points): 41 min on 32 vCPUs (AMD EPYC).", "Together these used 37 vCPU-hours."]}}